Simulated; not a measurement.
{"formula": "Er6Zn23", "space_group": "Fm-3m", "property": "orbital make-up of the electronic states", "method": {"name": "r²SCAN, with Löwdin's projections of the states", "program": "our DFT code", "known_error": "In our tests on 61 crystals, our DFT code and VASP agreed within 0.05 eV on a centre and 1 point on a share nine times in ten, but another choice of orbitals often changes a share by 10 to 60% of itself, and typically moves a centre by 0.1 eV, or by 0.3 for an early metal's d and 0.7 for a metal's p."}, "notes": ["Our DFT code projects the states on free atoms' orbitals, made orthogonal by Löwdin's method, and our own script averages over energy, so counts and shares are approximate.", "A shell's centre is the mean energy of the middle 80% of its filled states, over all its element's atoms, and its marks are the means around their 10% and 90% points. Its count includes its share of the bonds, so a formally empty shell has one too.", "In our tests against measurement (in arXiv:1505.05245 and arXiv:2007.11150), r²SCAN put the d states of Zn and Cd 1.6 to 3.2 eV too high.", "Energies are from the Fermi level, and states are counted down to −17 eV. A shell may have gaps between its marks, so its centre is a mean and needn't be a level. Weight in a distant band can pull a mark far out, and the centre too.", "Densities of states are of both spins, and are converged to about 5%, except beside narrow peaks and in dips. Those at the Fermi level are averaged over about 0.1 eV, so beside a steep edge they take in its tail.", "The d shell of Er is wide enough to take in part of the neighbours' states, so its weight in the filled states and at the Fermi level can be too high.", "The remaining notes are on the crystal's structure and ground state.", "Er is calculated as trivalent, with its 4f electrons held in the core, so their moment and levels are left out. Its PAW file is pslibrary's, regenerated with an added f projector that was set by agreement with VASP."], "caution": "Some of these results are doubtful; see the notes after them.", "values": {"filled_shells": {"Er 5d": {"electrons_per_atom": 2.8, "centre_eV": -2.1, "lower_mark_eV": -6.4, "upper_mark_eV": -0.4}, "Zn 3d": {"electrons_per_atom": 10.0, "centre_eV": -7.71, "lower_mark_eV": -8.3, "upper_mark_eV": -7.2}}, "states_at_the_fermi_level_per_eV_per_atom": 0.3, "mean_states_per_eV_per_atom_in_ranges_from_the_fermi_level": {"−1.5 to 0 eV": 0.4, "−0.3 to 0 eV": 0.38, "0 to 0.3 eV": 0.26, "0 to 1.5 eV": 0.36}, "shares_at_the_fermi_level_percent": {"Er 5d": 50, "Zn 3d": 2, "the rest": 48}, "states_at_the_fermi_level_per_eV_per_atom_of_its_element": {"Er 5d": 0.72, "Zn 3d": 0.008}}, "structure": {"cell": {"a": 12.467}, "sites": [["Er", "24e", 0.2938, 0, 0], ["Zn", "4a", 0, 0, 0], ["Zn", "24d", 0, 0.25, 0.25], ["Zn", "32f", 0.1231, 0.1231, 0.1231], ["Zn", "32f", 0.3285, 0.3285, 0.3285]], "relaxed_in": "r²SCAN", "starting_structure": "a measured one from the Crystallography Open Database"}, "ground_state": {"method": "r²SCAN", "program": "our DFT code", "energy_above_hull_meV_per_atom": 15, "magnetic_order_without_4f_moments": "none"}, "notes_on_the_results": {"notes": ["Within 1.5 eV of the Fermi level the density of states, per eV and atom and averaged over about 0.1 eV, is highest (0.60) at +0.85 eV. Within 1.5 eV of the Fermi level it is lowest (0.26) at +0.20 eV.", "The rest of the states lies in shells that aren't named, such as most elements' outer s, or in no orbital, as between the atoms. At the Fermi level it is so large that the named shells are a poor description. Most metals' empty p shells aren't projected on, so their neighbours' counts and shares take in part of that weight."]}, "run_times": {"this_property": ["Our DFT code, r²SCAN single point with density of states (29 atoms, 5×5×5 k-mesh, 9×9×9 k-mesh for the density of states): 43 s on 16 vCPUs (AMD EPYC)."]}}